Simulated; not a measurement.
{"formula": "BaDyFe2O5", "space_group": "Pmma", "property": "infrared spectrum", "method": {"name": "r²SCAN+U (U = 2.5 eV on Fe), from the harmonic vibrations at Γ and the Born charges, with those charges from Berry phases, and with the electronic permittivity in HSE06", "program": "our DFT code", "known_error": "In our tests of r²SCAN on 200 measured infrared and Raman lines of 41 crystals, half of the frequencies were within 1.6% and nine in ten within 7%, soft ones worst, but no intensity was compared with a measurement; none of those tests used our PAW files with 4f in the core or was on a magnet."}, "notes": ["In our tests HSE06's electronic permittivity was 5% below the measured one in MnO, and 7 to 25% below PBEsol+U's in four oxides.", "Only a few kinds of bond are examined in naming a mode's motion, so it may also stretch others.", "The lines are at their harmonic, transverse frequencies. Stability away from Γ wasn't calculated. Intensities are areas, averaged over directions and for a mole of the formula as it's written. A relative one has the largest as 100, and is null where symmetry forbids the line. Brackets give the direction of the field that is absorbed. Only the main shares of the kinetic energy are given.", "The remaining notes are on the crystal's structure and ground state.", "Dy is calculated as trivalent, with its 4f electrons held in the core, so their moment and levels are left out. Its PAW file is pslibrary's, regenerated with an added f projector that was set by agreement with VASP.", "In our tests on oxides, the gap in r²SCAN with a U missed measured ones by 0.5 eV on average, and was about as often too wide as too narrow.", "r²SCAN+U can choose the wrong magnetic order, or give one to a crystal that really has none."], "caution": "The crystal's structure or ground state is in some doubt; see the notes after the results.", "values": {"infrared_active_lines": 27, "strongest_line_cm-1": 294, "its_intensity_km_per_mol": 1541, "total_intensity_km_per_mol": 7168, "highest_polar_longitudinal_frequency_cm-1": 687, "lines": [{"frequency_cm-1": 51, "symmetry": "B3u (∥ a)", "relative_intensity": 2, "raman_active": false, "kinetic_energy": "Dy 44%, O 26%, Ba 21%"}, {"frequency_cm-1": 66, "symmetry": "B3u (∥ a)", "relative_intensity": 0, "raman_active": false, "kinetic_energy": "Ba 90%"}, {"frequency_cm-1": 79, "symmetry": "Au", "relative_intensity": null, "raman_active": false, "kinetic_energy": "Ba 99%"}, {"frequency_cm-1": 79, "symmetry": "B2u (∥ b)", "relative_intensity": 0, "raman_active": false, "kinetic_energy": "Ba 62%, Dy 34%"}, {"frequency_cm-1": 92, "symmetry": "B3u (∥ a)", "relative_intensity": 0, "raman_active": false, "kinetic_energy": "Dy 59%, Ba 36%"}, {"frequency_cm-1": 94, "symmetry": "B1u (∥ c)", "relative_intensity": 14, "raman_active": false, "kinetic_energy": "Ba 64%, O 19%"}, {"frequency_cm-1": 98, "symmetry": "Au", "relative_intensity": null, "raman_active": false, "kinetic_energy": "Dy 99%"}, {"frequency_cm-1": 102, "symmetry": "B1u (∥ c)", "relative_intensity": 4, "raman_active": false, "kinetic_energy": "Ba 45%, Dy 42%"}, {"frequency_cm-1": 130, "symmetry": "Ag", "relative_intensity": null, "raman_active": true, "kinetic_energy": "Fe 58%, O 42%"}, {"frequency_cm-1": 137, "symmetry": "B1u (∥ c)", "relative_intensity": 0, "raman_active": false, "kinetic_energy": "O 89%"}, {"frequency_cm-1": 138, "symmetry": "B2g", "relative_intensity": null, "raman_active": true, "kinetic_energy": "Fe 69%, O 31%"}, {"frequency_cm-1": 141, "symmetry": "B3g", "relative_intensity": null, "raman_active": true, "kinetic_energy": "Fe 75%, O 25%"}, {"frequency_cm-1": 147, "symmetry": "B3u (∥ a)", "relative_intensity": 39, "raman_active": false, "kinetic_energy": "O 34%, Fe 27%, Dy 24%"}, {"frequency_cm-1": 153, "symmetry": "B1u (∥ c)", "relative_intensity": 0, "raman_active": false, "kinetic_energy": "Ba 48%, Dy 47%"}, {"frequency_cm-1": 153, "symmetry": "B2u (∥ b)", "relative_intensity": 19, "raman_active": false, "kinetic_energy": "Fe 40%, Dy 32%, O 20%"}, {"frequency_cm-1": 171, "symmetry": "B3u (∥ a)", "relative_intensity": 5, "raman_active": false, "kinetic_energy": "O 68%, Dy 24%"}, {"frequency_cm-1": 175, "symmetry": "B3g", "relative_intensity": null, "raman_active": true, "kinetic_energy": "Fe 78%, O 22%"}, {"frequency_cm-1": 177, "symmetry": "B2u (∥ b)", "relative_intensity": 4, "raman_active": false, "kinetic_energy": "Fe 80%, O 18%"}, {"frequency_cm-1": 189, "symmetry": "B1u (∥ c)", "relative_intensity": 5, "raman_active": false, "kinetic_energy": "Dy 54%, Fe 30%"}, {"frequency_cm-1": 212, "symmetry": "B3u (∥ a)", "relative_intensity": 13, "raman_active": false, "kinetic_energy": "Fe 60%, O 37%"}, {"frequency_cm-1": 223, "symmetry": "B2g", "relative_intensity": null, "raman_active": true, "kinetic_energy": "Fe 73%, O 27%"}, {"frequency_cm-1": 236, "symmetry": "Ag", "relative_intensity": null, "raman_active": true, "kinetic_energy": "Fe 77%, O 23%"}, {"frequency_cm-1": 242, "symmetry": "B1u (∥ c)", "relative_intensity": 11, "raman_active": false, "kinetic_energy": "Fe 72%, O 20%"}, {"frequency_cm-1": 246, "symmetry": "B2u (∥ b)", "relative_intensity": 2, "raman_active": false, "kinetic_energy": "O 96%"}, {"frequency_cm-1": 256, "symmetry": "B3u (∥ a)", "relative_intensity": 0, "raman_active": false, "kinetic_energy": "O 93%"}, {"frequency_cm-1": 278, "symmetry": "B2g", "relative_intensity": null, "raman_active": true, "kinetic_energy": "O 92%"}, {"frequency_cm-1": 281, "symmetry": "Ag", "relative_intensity": null, "raman_active": true, "kinetic_energy": "O 56%, Fe 44%"}, {"frequency_cm-1": 282, "symmetry": "B3g", "relative_intensity": null, "raman_active": true, "kinetic_energy": "O 92%"}, {"frequency_cm-1": 289, "symmetry": "B3u (∥ a)", "relative_intensity": 65, "raman_active": false, "kinetic_energy": "O 69%, Fe 31%"}, {"frequency_cm-1": 294, "symmetry": "B2u (∥ b)", "relative_intensity": 100, "raman_active": false, "kinetic_energy": "O 68%, Fe 32%"}, {"frequency_cm-1": 310, "symmetry": "B1u (∥ c)", "relative_intensity": 51, "raman_active": false, "kinetic_energy": "O 66%, Fe 28%"}, {"frequency_cm-1": 320, "symmetry": "Au", "relative_intensity": null, "raman_active": false, "kinetic_energy": "O 100%"}, {"frequency_cm-1": 328, "symmetry": "B2g", "relative_intensity": null, "raman_active": true, "kinetic_energy": "O 75%, Fe 25%"}, {"frequency_cm-1": 333, "symmetry": "B3g", "relative_intensity": null, "raman_active": true, "kinetic_energy": "O 81%, Fe 19%"}, {"frequency_cm-1": 340, "symmetry": "Ag", "relative_intensity": null, "raman_active": true, "kinetic_energy": "O 100%"}, {"frequency_cm-1": 369, "symmetry": "B3u (∥ a)", "relative_intensity": 7, "raman_active": false, "kinetic_energy": "O 62%, Fe 32%"}, {"frequency_cm-1": 370, "symmetry": "B1g", "relative_intensity": null, "raman_active": true, "kinetic_energy": "O 100%"}, {"frequency_cm-1": 381, "symmetry": "B1u (∥ c)", "relative_intensity": 4, "raman_active": false, "kinetic_energy": "O 80%, Fe 17%"}, {"frequency_cm-1": 405, "symmetry": "B2g", "relative_intensity": null, "raman_active": true, "kinetic_energy": "O 99%"}, {"frequency_cm-1": 450, "symmetry": "Ag", "relative_intensity": null, "raman_active": true, "kinetic_energy": "O 95%"}, {"frequency_cm-1": 458, "symmetry": "B2g", "relative_intensity": null, "raman_active": true, "kinetic_energy": "O 89%"}, {"frequency_cm-1": 525, "symmetry": "B3u (∥ a)", "relative_intensity": 42, "raman_active": false, "kinetic_energy": "O 91%", "motion": "stretches Fe–O"}, {"frequency_cm-1": 534, "symmetry": "Ag", "relative_intensity": null, "raman_active": true, "kinetic_energy": "O 91%", "motion": "stretches Fe–O"}, {"frequency_cm-1": 538, "symmetry": "B2g", "relative_intensity": null, "raman_active": true, "kinetic_energy": "O 86%", "motion": "stretches Fe–O"}, {"frequency_cm-1": 554, "symmetry": "B2u (∥ b)", "relative_intensity": 3, "raman_active": false, "kinetic_energy": "O 90%", "motion": "stretches Fe–O"}, {"frequency_cm-1": 565, "symmetry": "B3g", "relative_intensity": null, "raman_active": true, "kinetic_energy": "O 93%", "motion": "stretches Fe–O"}, {"frequency_cm-1": 576, "symmetry": "B1u (∥ c)", "relative_intensity": 3, "raman_active": false, "kinetic_energy": "O 97%", "motion": "stretches Fe–O"}, {"frequency_cm-1": 580, "symmetry": "B3g", "relative_intensity": null, "raman_active": true, "kinetic_energy": "O 87%", "motion": "stretches Fe–O"}, {"frequency_cm-1": 585, "symmetry": "B2u (∥ b)", "relative_intensity": 50, "raman_active": false, "kinetic_energy": "O 89%", "motion": "stretches Fe–O"}, {"frequency_cm-1": 635, "symmetry": "B1u (∥ c)", "relative_intensity": 21, "raman_active": false, "kinetic_energy": "O 91%", "motion": "stretches Fe–O"}, {"frequency_cm-1": 636, "symmetry": "Ag", "relative_intensity": null, "raman_active": true, "kinetic_energy": "O 94%", "motion": "stretches Fe–O"}]}, "structure": {"cell": {"a": 8.059, "b": 3.843, "c": 7.56}, "sites": [["Ba", "2a", 0, 0, 0], ["Dy", "2c", 0, 0, 0.5], ["Fe", "2f", 0.25, 0.5, 0.2554], ["Fe", "2f", 0.25, 0.5, 0.7306], ["O", "2e", 0.25, 0, 0.315], ["O", "2e", 0.25, 0, 0.6771], ["O", "2f", 0.25, 0.5, 0.0051], ["O", "4j", 0.0126, 0.5, 0.313]], "relaxed_in": "r²SCAN+U (U = 2.5 eV on Fe)", "starting_structure": "a measured one from the Crystallography Open Database"}, "ground_state": {"method": "r²SCAN+U", "program": "our DFT code", "energy_above_hull_meV_per_atom": 16, "magnetic_order_without_4f_moments": "antiferromagnetic"}, "notes_on_the_results": {"notes": ["By symmetry, the optical modes are 7Ag + B1g + 7B2g + 6B3g, seen in Raman spectra alone; 10B1u + 7B2u + 10B3u, seen in infrared spectra alone; and 3Au, seen in neither.", "The Born charges, as means over directions and each element's atoms, are 2.79 for Ba, 4.14 for Dy, 2.73 for Fe and −2.48 for O. A line's dipole needn't follow from the mean Born charges, since their principal values run from 1.41 to 3.72 for Fe and from −3.39 to −1.83 for O.", "The remaining notes are on the crystal's structure and ground state.", "The lowest calculated mixture of competing phases rests on the fitted energy of Fe, with which that metal's compounds are usually off by 0.1 eV for each of its atoms, and seldom by over 0.3. Alloys and other metal-rich compounds of Fe are left out in r²SCAN+U, and one of them might lower the mixture."]}, "run_times": {"this_property": ["Our DFT code, r²SCAN+U finite-difference Γ-point phonons with their ground state (36 atoms, 54 k-points, spin-polarised): 1.9 h on 16 vCPUs (Intel Xeon).", "Our DFT code, r²SCAN+U single point with Berry-phase polarisation, 24 runs (36 atoms, 5×5×5 k-mesh, spin-polarised): 49 s to 5.7 min each on 16 vCPUs, summing to 77 min.", "Our DFT code, HSE06 single point (36 atoms, 3×3×3 k-mesh, spin-polarised): 14 min on 16 vCPUs (Intel Xeon).", "Our DFT code, HSE06 DFPT permittivity and Born charges with their ground state (36 atoms, 3×3×3 k-mesh, spin-polarised): 2.8 h on 32 vCPUs (Intel Xeon).", "Together these used 144 vCPU-hours."]}}